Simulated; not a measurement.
{"formula": "VWAsP", "space_group": "Pmn2_1", "property": "electric field gradients and quadrupole couplings", "method": {"name": "r²SCAN", "program": "dft", "known_error": "In our tests on 74 crystals, none a known magnet or with a U, 83 quadrupole couplings lay typically 10% from the measured ones, but small ones can be far off, and in four salts with nearly degenerate d orbitals Fe's Mössbauer splittings were mostly 1.6 to 3 times too large."}, "notes": ["The gradients are for atoms at rest. Vzz is the tensor's principal value of largest size. A coupling is the size of eQVzz/h, for the isotope's tabulated quadrupole moment Q (Stone, IAEA, INDC(NDS)-0833, 2021).", "Spin–orbit coupling is left out, which can move the gradients at and beside W. In our tests it moved some heavy elements' by next to nothing, and Bi's in Bi₂Se₃ by over half.", "We haven't compared a gradient at W with measurement, so the known error doesn't cover it.", "The gradients are those of the magnetic state, whose order, uneven filling of the orbitals or slight distortion can give a site a gradient or an asymmetry that the structure's symmetry forbids. Where it makes a site's atoms differ, the largest is given. An NQR line leaves out the hyperfine field of that order, which would split it.", "The remaining notes are on the crystal's structure and ground state.", "r²SCAN can give a metal moments that are too large, or that the real one lacks, and can choose the wrong order."], "caution": "Some of these results are doubtful; see the notes after them.", "values": {"sites": {"V": {"Vzz_1e21_V_per_m2": -1.59, "asymmetry": 0.88, "isotope": "51V", "quadrupole_coupling_size_MHz": 2.0, "highest_NQR_line_MHz": 0.392}, "W": {"Vzz_1e21_V_per_m2": 16.0, "asymmetry": 0.08}, "As": {"Vzz_1e21_V_per_m2": -8.02, "asymmetry": 0.76, "Vzz_axis": "at 17° to its shortest bond (to V)", "isotope": "75As", "quadrupole_coupling_size_MHz": 60.3, "highest_NQR_line_MHz": 32.9}, "P": {"Vzz_1e21_V_per_m2": -3.39, "asymmetry": 0.62}}}, "structure": {"cell": {"a": 3.319, "b": 5.78, "c": 6.253}, "sites": [["V", "2a", 0, 0.2327, 0], ["W", "2a", 0, 0.7556, 0.1238], ["As", "2a", 0, 0.56, 0.7406], ["P", "2a", 0, 0.0524, 0.3865]], "relaxed_in": "r²SCAN", "starting_structure": "a calculated one, made by putting other elements into a structure from the Materials Project or the Crystallography Open Database and relaxing it with the learned potential PET-OMat"}, "ground_state": {"method": "r²SCAN", "program": "dft", "energy_above_hull_meV_per_atom": 61, "magnetic_order": "antiferromagnetic"}, "notes_on_the_results": {"notes": ["By Löwdin's projections, As's p orbital along the axis of Vzz holds 1.32 electrons, and the two across it 1.19 each on average. These counts move charge from anions to cations, so they compare only between sites with like neighbours, and to about 0.03 electron. In our tests an imbalance of under 0.2 electron followed the gradient poorly.", "At V, W and P, a coarser mesh of k-points may change the gradient by up to a quarter, or by 0.04 × 10²¹ V/m² where it is small.", "Where the asymmetry is near 1, Vzz's sign and axis say little."]}, "run_times": {"this_property": ["r²SCAN single point with electric field gradients, 2 runs (16 atoms, spin-polarised): 1.9 min (384 k-points) and 2.7 min (864 k-points) on 16 vCPUs (AMD EPYC).", "r²SCAN single point (16 atoms, 448 k-points, spin-polarised): 2.6 min on 16 vCPUs (AMD EPYC).", "Together these used 1.9 vCPU-hours."]}}